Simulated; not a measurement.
{"formula": "Rb2AgHgCl6", "space_group": "P2_1/c", "property": "Bader charges", "method": {"name": "r²SCAN+rVV10, with Bader's analysis of the density", "program": "our DFT code", "known_error": "In our tests on over 100 crystals, our DFT code's and VASP's mean charges of an element differed by 0.01 e in the median, and by about 0.3 e at most, in perchlorates, where our DFT code's match a calculation with all the electrons."}, "notes": ["A Bader charge is not an oxidation state: in a salt it's usually smaller, and in an alloy it also counts how the atoms share the space.", "Our own script averages the atoms' charges, and gives any maximum of the density on a bond between two like atoms of a non-metal or metalloid to those atoms.", "The values leave out spin–orbit coupling.", "The remaining notes are on the crystal's structure and ground state.", "Without a U, the gap in r²SCAN+rVV10 of a compound with moments on an open d shell can be several times too narrow.", "r²SCAN+rVV10 can choose the wrong magnetic order, or give one to a crystal that really has none."], "caution": "The crystal's structure or ground state is in some doubt; see the notes after the results.", "structure": {"cell": {"a": 7.536, "b": 7.173, "c": 12.688, "beta": 125.2}, "sites": [["Rb", "4e", 0.2493, 0.03, 0.7491], ["Ag", "2a", 0, 0, 0], ["Hg", "2d", 0.5, 0, 0.5], ["Cl", "4e", 0.1735, 0.005, 0.2339], ["Cl", "4e", 0.2284, 0.7324, 0.0282], ["Cl", "4e", 0.3353, 0.2354, 0.0291]], "relaxed_in": "r²SCAN+rVV10", "starting_structure": "a calculated one from the Alexandria database"}, "values": {"mean_charges_e": {"Rb": 0.88, "Ag": 0.83, "Hg": 0.92, "Cl": -0.59}, "mean_basin_volumes_Å3": {"Rb": 28.8, "Ag": 16.6, "Hg": 19.9, "Cl": 31.0}}, "ground_state": {"method": "r²SCAN+rVV10", "program": "our DFT code", "energy_above_hull_meV_per_atom": 28, "magnetic_order": "antiferromagnetic"}, "notes_on_the_results": {"notes": ["The remaining notes are on the crystal's structure and ground state.", "The ground state's band edges weren't searched for again with spin–orbit coupling, so its gap with that may be too wide."]}, "run_times": {"this_property": ["Our DFT code, r²SCAN+rVV10 single point with Bader charges (40 atoms, 80 k-points, spin-polarised): 3.4 min on 16 vCPUs (Intel Xeon)."]}}